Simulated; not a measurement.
{"formula": "TlPuBr5", "space_group": "C2/c", "property": "orbital make-up of the electronic states", "method": {"name": "r²SCAN+U (U = 1 eV on Pu), with Löwdin's projections of the states", "program": "dft", "known_error": "We haven't tested it with a U on an f shell, and without a U another choice of orbitals often changes a share by 10 to 60% of itself, and typically moves a centre by 0.1 eV, or by 0.3 for an early metal's d and 0.7 for a metal's p."}, "notes": ["The DFT code projects the states on free atoms' orbitals, made orthogonal by Löwdin's method, and our own script averages over energy, so counts and shares are approximate.", "A shell's centre is the mean energy of the middle 80% of its filled states, over all its element's atoms, and its marks are the means around their 10% and 90% points. Its count includes its share of the bonds, so a formally empty shell has one too.", "Energies are from the valence-band top, and states are counted down to −12 eV, or −17 for Tl 6s, Tl 6p, Pu 6d and Br 4p. A shell may have gaps between its marks, so its centre is a mean and needn't be a level. Weight in a distant band can pull a mark far out, and the centre too.", "The U lowers the filled states of the shell that it acts on and raises the empty ones, so these figures depend on its size.", "In reality the 5f states of Pu are much changed by spin–orbit coupling and by correlation, which are left out, so their figures are only a rough guide.", "The shares of the highest filled and the lowest empty state are means over any states that are degenerate with them. Those within 0.3 eV can differ, since a flatter band nearby can outweigh that state.", "The rest of the states lies in shells that aren't named, such as most elements' outer s, or in no orbital, as between the atoms. Most metals' empty p shells aren't projected on, so their neighbours' counts and shares take in part of that weight.", "The d shell of Pu is wide enough to take in part of the neighbours' states, so its weight in the filled states can be too high.", "These states are calculated without spin–orbit coupling, which would split Br 4p and Tl 6p.", "The remaining notes are on the crystal's structure and ground state.", "r²SCAN+U can choose the wrong magnetic order, or give one to a crystal that really has none."], "caution": "The crystal's structure or ground state is in some doubt; see the notes after the results.", "values": {"filled_shells": {"Tl 6s": {"electrons_per_atom": 2.0, "centre_eV": -3.3, "lower_mark_eV": -4.2, "upper_mark_eV": -0.4}, "Tl 6p": {"electrons_per_atom": 0.7, "centre_eV": null, "lower_mark_eV": null, "upper_mark_eV": -0.9}, "Pu 6d": {"electrons_per_atom": 2.3, "centre_eV": null, "lower_mark_eV": null, "upper_mark_eV": -1.2}, "Pu 5f": {"electrons_per_atom": 4.9, "centre_eV": -1.91, "lower_mark_eV": -2.5, "upper_mark_eV": -0.6}, "Br 4p": {"electrons_per_atom": 5.2, "centre_eV": -1.4, "lower_mark_eV": -2.8, "upper_mark_eV": -0.4}}, "shares_within_0.3_eV_of_the_valence_band_top_percent": {"Br 4p": 81, "Tl 6s": 8, "Pu 5f": 8, "Pu 6d": 1, "the rest": 1}, "shares_within_0.3_eV_of_the_conduction_band_bottom_percent": {"Pu 5f": 80, "Br 4p": 18, "the rest": 1}, "shares_of_the_highest_filled_state_percent": {"Br 4p": 73, "Pu 5f": 15, "Tl 6s": 11, "the rest": 1}, "shares_of_the_lowest_empty_state_percent": {"Pu 5f": 89, "Br 4p": 9, "the rest": 1}}, "structure": {"cell": {"a": 12.408, "b": 8.431, "c": 11.226, "beta": 112.41}, "sites": [["Tl", "4e", 0, 0.4805, 0.25], ["Pu", "4a", 0, 0, 0], ["Br", "4e", 0, 0.0753, 0.25], ["Br", "8f", 0.094, 0.2967, 1.0131], ["Br", "8f", 0.2161, 0.1206, 0.6231]], "relaxed_in": "r²SCAN+U (U = 1 eV on Pu)", "starting_structure": "a calculated one from the Alexandria database"}, "ground_state": {"method": "r²SCAN+U", "program": "dft", "energy_above_hull_meV_per_atom": 70, "magnetic_order": "antiferromagnetic"}, "notes_on_the_results": {"notes": ["Part of Tl 6p lies far down, among the s bands, which pull its lower mark down to −13.6 eV, and can pull its centre too, which comes out at −3.68 eV, so neither is given as a value.", "Part of Pu 6d lies far down, among the s bands, which pull its lower mark down to −13.7 eV, and can pull its centre too, which comes out at −4.18 eV, so neither is given as a value.", "The remaining notes are on the crystal's structure and ground state.", "The ground state's moments on plutonium are the spins alone, without the orbital moments that spin–orbit coupling brings. The real moments on plutonium, and their order, may be quite different, or they may vanish.", "The electrons with a U may settle in several states, and this is the lowest that a search found in this cell."]}, "run_times": {"this_property": ["r²SCAN+U single point with density of states (14 atoms, 48 k-points, 384-point k-mesh for the density of states, spin-polarised): 2.9 min on 16 vCPUs (Intel Xeon)."]}}